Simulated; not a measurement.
{"formula": "Li2PaTaO6", "space_group": "P2_1/c", "property": "band gap", "method": {"name": "HSE06, without phonons or spin–orbit coupling, but for the values that name the coupling", "program": "dft", "known_error": "In our three tests on gaps that end in an empty f level, HSE06 without spin–orbit coupling lay 0 to 1.1 eV above the measured optical gap."}, "notes": ["The change that spin–orbit coupling makes to the gap is from HSE06 made self-consistent with it.", "Coordinates of k are in the reciprocal axes of the conventional cell.", "The remaining notes are on the crystal's structure and ground state.", "Few compounds of Pa have been made, so a missing competing phase is likelier than usual."], "values": {"band_gap_eV": 4.89, "gap_type": "direct", "valence_top_at": "zone-boundary point k = (0.5, 0, 0)", "conduction_bottom_at": "zone-boundary point k = (0.5, 0, 0)", "least_direct_gap_eV": 4.89, "band_gap_with_spin_orbit_eV": 4.74, "least_direct_gap_with_spin_orbit_eV": 4.74}, "structure": {"cell": {"a": 5.323, "b": 5.684, "c": 9.492, "beta": 124.06}, "sites": [["Li", "4e", 0.2436, 0.0276, 0.7462], ["Pa", "2a", 0, 0, 0], ["Ta", "2d", 0.5, 0, 0.5], ["O", "4e", 0.1337, 0.536, 0.7632], ["O", "4e", 0.2549, 0.1756, 0.564], ["O", "4e", 0.401, 0.699, 0.5655]], "relaxed_in": "r²SCAN", "starting_structure": "a calculated one from the Alexandria database"}, "ground_state": {"method": "r²SCAN", "program": "dft", "energy_above_hull_meV_per_atom": 66, "band_gap_eV": 3.58, "band_gap_with_spin_orbit_eV": 3.39, "magnetic_order": "none"}, "run_times": {"this_property": ["HSE06 single point with band energies, 2 runs (20 atoms, 24 k-points): 36 s (bands at 1 k-point) and 48 s (bands at 4 k-points) on 16 vCPUs (Intel Xeon).", "HSE06+SOC single point with band energies (20 atoms, 24 k-points, bands at 1 k-point): 5.3 min on 16 vCPUs (Intel Xeon).", "Together these used 1.8 vCPU-hours."]}}